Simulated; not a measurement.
{"formula": "Mg8Pd2In", "space_group": "C2/m", "property": "plasma frequency and Fermi velocity", "method": {"name": "r²SCAN", "program": "The DFT code and BoltzTraP2 26.3.1", "known_error": "In our tests on 28 metals, its plasma frequencies missed the measured ones by 13% in the median and were mostly too high, most of all in the magnets Fe and FeSn, at 1.7 and 2.6 times the measured."}, "notes": ["BoltzTraP2 interpolated the bands from 5140 irreducible k-points. The sums over the Fermi surface are at 300 K, without spin–orbit coupling. The plasma frequency is Drude's, unscreened. All electrons are taken to have one mean free path λ, which isn't calculated. Correlations that make electrons heavier are left out."], "values": {"plasma_frequency_eV": 5.28, "rms_fermi_velocity_1e5_m_per_s": 8.22, "resistivity_times_mean_free_path_1e-16_ohm_m2": 15.6, "lowest_plasma_frequency_eV": 4.89, "highest_plasma_frequency_eV": 5.81, "resistivity_times_mean_free_path_along_best_axis_1e-16_ohm_m2": 13.6, "resistivity_times_mean_free_path_along_worst_axis_1e-16_ohm_m2": 17.7}, "structure": {"cell": {"a": 8.12, "b": 12.018, "c": 4.925, "beta": 103.81}, "sites": [["Mg", "4g", 0, 0.2497, 0], ["Mg", "4i", 0.3828, 0, 0.1929], ["Mg", "8j", 0.1934, 0.1316, 0.578], ["Pd", "4h", 0, 0.3187, 0.5], ["In", "2a", 0, 0, 0]], "relaxed_in": "r²SCAN", "starting_structure": "a calculated one from the Alexandria database"}, "ground_state": {"method": "r²SCAN", "program": "dft", "energy_above_hull_meV_per_atom": 59, "magnetic_order": "none"}, "notes_on_the_results": {"notes": ["The plasma frequency is 5.81 eV at 17° from [10−1], 5.09 along b and 4.89 at 11° from [101], with a root mean square of 5.28. On their own k-mesh, these sums have 0.33 states per eV and atom at the Fermi level.", "The resistivity times λ is 13.6 × 10⁻¹⁶ Ω m² at 17° from [10−1], 16.0 along b and 17.7 at 12° from [101], with a harmonic mean of 15.6.", "The remaining notes are on the crystal's structure and ground state.", "Another structure of this formula, one from Alexandria in space group C2/m too but with its atoms arranged differently, lies 47 meV per atom below the crystal."]}, "run_times": {"this_property": ["r²SCAN single point with band energies, 12 runs (11 atoms, 200 k-points): from 9 s (bands at 320 k-points) to 89 s (bands at 1,714 k-points) on 16 vCPUs, summing to 7.0 min.", "BoltzTraP2, band interpolation and Boltzmann transport, 4 runs (11 atoms): from 8 s (6 bands, 103 irreducible k-points) to 29 s (7 bands, 1,998 irreducible k-points) on 4 vCPUs (AMD EPYC), summing to 57 s.", "BoltzTraP2, band interpolation and Boltzmann transport (11 atoms, 7 bands, 5,140 irreducible k-points): 70 s on 32 vCPUs (AMD EPYC).", "Together these used 2.5 vCPU-hours."]}}